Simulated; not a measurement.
{"formula": "Ni3Cu2Al3", "space_group": "P-1", "property": "Bader charges", "method": {"name": "r²SCAN, with Bader's analysis of the density", "program": "our DFT code", "known_error": "In our tests on over 100 crystals, our DFT code's and VASP's mean charges of an element differed by 0.01 e in the median, and by about 0.3 e at most, in perchlorates, where our DFT code's match a calculation with all the electrons."}, "notes": ["Sites are numbered by element in the order of the structure's list, and are given only where an element's atoms differ by 0.05 e or more.", "A Bader charge is not an oxidation state: in a salt it's usually smaller, and in an alloy it also counts how the atoms share the space.", "Our own script averages the atoms' charges, and gives any maximum of the density on a bond between two like atoms of a non-metal or metalloid to those atoms.", "Electrons between the atoms, as in an electride, count as an atom's unless the density has a maximum there."], "structure": {"cell": {"a": 5.023, "b": 6.581, "c": 6.57, "alpha": 78.44, "beta": 69.51, "gamma": 68.9}, "sites": [["Ni", "2i", 0.1497, 0.4486, 0.1871], ["Ni", "2i", 0.1675, 0.9502, 0.7133], ["Ni", "2i", 0.1712, 0.703, 0.4505], ["Cu", "2i", 0.3127, 0.3022, 0.5493], ["Cu", "2i", 0.3525, 0.7938, 0.0468], ["Al", "2i", 0.144, 0.1992, 0.9496], ["Al", "2i", 0.3129, 0.0451, 0.3219], ["Al", "2i", 0.3641, 0.5508, 0.7772]], "relaxed_in": "r²SCAN", "starting_structure": "a calculated one from the Alexandria database"}, "values": {"mean_charges_e": {"Ni": -1.19, "Cu": -0.89, "Al": 1.78}, "charges_of_unlike_sites_e": {"Ni1": -1.3, "Ni2": -1.54, "Ni3": -0.72, "Cu1": -0.74, "Cu2": -1.03, "Al1": 1.74, "Al2": 1.77, "Al3": 1.82}, "mean_basin_volumes_Å3": {"Ni": 15.5, "Cu": 14.6, "Al": 6.3}}, "ground_state": {"method": "r²SCAN", "program": "our DFT code", "energy_above_hull_meV_per_atom": 108, "magnetic_order": "none"}, "run_times": {"this_property": ["Our DFT code, r²SCAN single point with Bader charges (16 atoms, 540 k-points): 80 s on 16 vCPUs (Intel Xeon)."]}}